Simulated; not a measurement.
{"title": "On GaN(0001), with three F for every four top Ga atoms, Hhfac hands one hfac to one Ga atom, and leaves with one of the surface's halogen atoms", "sort": "barrier of a ligand exchange", "process": "A model of a step in thermal atomic layer etching. Materials and reagents are varied systematically, so this pair needn't be a known or workable etch.", "equation": "F* + Hhfac → hfac* + HF", "notation": "A star marks what is bound to the surface. Each gas is the one written molecule, though some would condense or form dimers, as those of Al and Ga do strongly. hfac is hexafluoroacetylacetonate.", "surface": "GaN(0001), with three F for every four top Ga atoms. The reacting atom is one of the top Ga atoms, chosen for its bonds to F. It starts with 3 N and 3 F as neighbours, of which no F is terminal. Only paths that hand the ligand to that atom were searched.", "series": [{"series": "On fluorides and fluorinated surfaces, Hhfac hands one hfac to a metal atom, and leaves with one of the surface's halogen atoms", "what_changes": "the surface", "here": "GaN(0001), with three F for every four top Ga atoms"}, {"series": "On GaN(0001), with three F for every four top Ga atoms, HL hands one L to one Ga atom, and leaves with one of the surface's halogen atoms", "what_changes": "the ligand L", "here": "hfac"}], "method": {"slab": "The slab was cut from the bulk crystal, with 4 bilayers, and H on three in four of the back's N atoms, which fills its bands. The lowest 2 bilayers and those H are held. A search with a learned potential then led to a lower form of its top, which DFT confirmed and relaxed. For this record DFT relaxed all but the 76 held atoms of the slab's 152 (Ga₆₄N₆₄H₁₂F₁₂), in a periodic cell of 12.71 by 12.71 Å at 120° (1.40 nm²) that is 30 Å high.", "dft": "Plane-wave PAW DFT, with a cutoff of 570 eV (around which the plane waves fade out), the Γ point alone, Gaussian smearing of 0.02 eV and a dipole correction. Each gas is one molecule in a box, at the same cutoff. Structures were converged on r²SCAN+rVV10's own forces, to 0.03 eV/Å unless a doubt says otherwise, by our optimiser, in which a learned potential only chooses the next point. Each energy is then a single point with a search for lower electronic states, magnetic ones included. The values in HSE06-D3(BJ), rev-vdW-DF2, RPBE and ωB97M-V are such single points on r²SCAN+rVV10's structures, and not those methods' own minima or saddles. RPBE has no dispersion term, so can put a state that dispersion binds, as it does a large adsorbed molecule, far too high.", "search": "Paths were searched with the potential PET-MAD (PET-MAD-S 1.6, learned from r²SCAN without spin), with D3(BJ) added. From 32 choices of reacting atoms it relaxed 330 poses with the bonds half made, tried to climb from 66 of them to saddles, and drove the bonds from 30 other starts, and found 9 paths, repeats included. The choices were of these sorts: H goes to a bridging F of the same Ga atom; H goes to a bridging F that isn't bonded to that Ga atom; H goes to a terminal F that isn't bonded to that Ga atom. 2 of the lowest paths were then tried in the DFT run that was kept. The record gives one that runs downhill from the gas if there is one, and otherwise the lowest, preferring those without side reactions. Each saddle has a negative curvature in DFT, and was followed down on both sides. A lower path, or another reaction altogether, may exist. Any barrier between the gas and the path's start wasn't searched for in DFT. Where a path's products lie above its saddle, it was ranked mostly by their energy in the potential.", "zero_point_terms": "They are harmonic, from the vibrations of 15 atoms at and around the reacting bonds, with all the others held. None is given for a value whose free molecule isn't wholly among those atoms.", "warnings": "The optimiser's points go through the program's interface for dynamics, which can warn of a trajectory's energy whenever the search jumps to an unrelated structure. A real change of electronic state at a given structure shows against its single point, and is then listed as a doubt."}, "known_errors": ["This sort missed our check against the temperatures at which chlorosilanes begin to exchange Cl for F on fluoride powders, which tests only an order. Over 14 cases, the path's highest point over the free reagent in r²SCAN+rVV10 put 16 of 22 like pairs (73%) in the measured order, where the mark was 75% and chance gives 50%. No other reagent or sort of surface was tested. Si(CH₃)₄, which doesn't react, lay above SiCl₄ on 5 of the 5 fluorides that have both values, where the mark was 5 of 6. No single step's measured barrier was found.", "A search with twice the effort and another seed led DFT to a highest saddle or a product over 0.1 eV lower in 8 of 28 repeated cases (by up to 1.19 eV), and to another sort of outcome in 3. On bare oxides alone, it found a lower one in 4 of 7. A finer k-mesh changed 14 cases' energies by 0.003 eV on average (0.4% of their mean size), and by at most 0.01.", "Molecules and crystals passed our check of the changes between like cases, against measured or tabulated enthalpies, which include the vibrations that these energies lack. r²SCAN+rVV10's mean errors, with their shares of the enthalpies' mean size, were 0.17 eV (5%) for 19 sublimations of halides, 0.10 eV (9%) for 13 gaseous dimers and adducts, 0.31 eV (33%) for 9 gas reactions that each exchange two to four F for Cl (half of it from InF₃ alone) and 0.33 eV (35%) for 4 reactions that form gaseous acetylacetonates. In the first two groups its values mostly lie above the enthalpies. On r²SCAN+rVV10's structures the four shares were 4, 8, 50 and 52% in HSE06-D3(BJ); 11, 10, 39 and 46% in rev-vdW-DF2; 43, 42, 41 and 53% in RPBE; 4, 5, 35 and 24% in ωB97M-V.", "Energies are electronic ones, extrapolated to no smearing, with no zero-point, thermal or entropy terms and no spin–orbit coupling. They hold for this slab and coverage, and the slab's size wasn't varied for this case.", "No deeper bound state was searched for in this case."], "doubts": ["The slab is undoped, so the field of the crystal's spontaneous polarisation isn't screened by carriers.", "Some of these results are doubtful; see the notes after them."], "reacting_bonds": {"site_and_mechanism": "H goes to a bridging F that isn't bonded to that Ga atom", "bonds_to_form": ["O154–Ga127", "H153–F141"], "bonds_to_break": ["H153–O166"]}, "outcome": "One saddle was found on the path. The step's largest rise is from the path's end to the products apart.", "values": [{"quantity": "barrier", "definition": "The energy of the saddle less that of the adsorbed complex. The path itself starts 0.33 eV above the latter, and no barrier between those two was calculated.", "eV": {"r²SCAN+rVV10": 0.44, "HSE06-D3(BJ)": 0.31, "rev-vdW-DF2": 0.36, "RPBE": 0.17, "ωB97M-V": 0.42}, "agreement": "The slab's 4 methods with dispersion span 0.13 eV, or 30% of r²SCAN+rVV10's value.", "zero_point_term_to_add_eV": {"r²SCAN+rVV10": -0.01}}, {"quantity": "saddle's energy from the gas", "definition": "The energy of the saddle less that of the reactants apart. It's negative where the saddle lies below the gas's level.", "eV": {"r²SCAN+rVV10": -1.65, "HSE06-D3(BJ)": -1.48, "rev-vdW-DF2": -1.08, "RPBE": 0.44, "ωB97M-V": -1.62}, "agreement": "The slab's 4 methods with dispersion agree on the sign, and span 0.57 eV, or 35% of r²SCAN+rVV10's value. RPBE, without dispersion, has the opposite sign to r²SCAN+rVV10."}, {"quantity": "reverse barrier, with further reactions", "definition": "The energy of the saddle less that of the path's end. It isn't that of the equation as written, since other bonds have changed too (in the path's end, F150–H153 formed).", "eV": {"r²SCAN+rVV10": 1.07, "HSE06-D3(BJ)": 0.93, "rev-vdW-DF2": 1.03, "RPBE": 0.87, "ωB97M-V": 1.05}, "agreement": "The slab's 4 methods with dispersion span 0.14 eV, or 13% of r²SCAN+rVV10's value.", "zero_point_term_to_add_eV": {"r²SCAN+rVV10": 0.0}}, {"quantity": "largest rise, with further reactions", "definition": "Each method's own largest rise from one state to a later one, between the reactants and the products, among the states that it calculated. In r²SCAN+rVV10 it's from the path's end to the products apart. It isn't that of the equation as written, since other bonds have changed too (in the path's end, F150–H153 formed).", "eV": {"r²SCAN+rVV10": 1.48, "HSE06-D3(BJ)": 1.34, "rev-vdW-DF2": 1.2, "RPBE": 0.73, "ωB97M-V": 1.34}, "agreement": "The slab's 4 methods with dispersion span 0.28 eV, or 19% of r²SCAN+rVV10's value.", "zero_point_term_to_add_eV": {"r²SCAN+rVV10": -0.05}}, {"quantity": "adsorption energy", "definition": "The energy of the adsorbed complex less that of the reactants apart. It's negative where the gas binds, before it reacts. Only places near the reacting sites were searched.", "eV": {"r²SCAN+rVV10": -2.09, "HSE06-D3(BJ)": -1.8, "rev-vdW-DF2": -1.44, "RPBE": 0.27, "ωB97M-V": -2.04}, "agreement": "The slab's 4 methods with dispersion agree on the sign, and span 0.65 eV, or 31% of r²SCAN+rVV10's value. RPBE, without dispersion, has the opposite sign to r²SCAN+rVV10."}, {"quantity": "reaction energy", "definition": "The energy of the products apart less that of the reactants apart. It's negative where the step releases energy. The surface after was relaxed from this path's end, and may not be in its lowest form.", "eV": {"r²SCAN+rVV10": -1.24, "HSE06-D3(BJ)": -1.08, "rev-vdW-DF2": -0.91, "RPBE": 0.29, "ωB97M-V": -1.33}, "agreement": "The slab's 4 methods with dispersion agree on the sign, and span 0.42 eV, or 34% of r²SCAN+rVV10's value. RPBE, without dispersion, has the opposite sign to r²SCAN+rVV10."}, {"quantity": "reaction energy before anything leaves, with further reactions", "definition": "The energy of the path's end less that of the reactants apart. It isn't that of the equation as written, since other bonds have changed too (in the path's end, F150–H153 formed).", "eV": {"r²SCAN+rVV10": -2.72, "HSE06-D3(BJ)": -2.41, "rev-vdW-DF2": -2.11, "RPBE": -0.43, "ωB97M-V": -2.67}, "agreement": "The slab's 4 methods with dispersion agree on the sign, and span 0.61 eV, or 22% of r²SCAN+rVV10's value. RPBE, without dispersion, has the same sign as r²SCAN+rVV10."}, {"quantity": "desorption energy of what leaves, with further reactions", "definition": "The energy of the products apart less that of the path's end. It includes the surface's relaxation afterwards, and no barrier to it was searched for. It isn't that of the equation as written, since other bonds have changed too (in the path's end, F150–H153 formed).", "eV": {"r²SCAN+rVV10": 1.48, "HSE06-D3(BJ)": 1.34, "rev-vdW-DF2": 1.2, "RPBE": 0.73, "ωB97M-V": 1.34}, "agreement": "The slab's 4 methods with dispersion agree on the sign, and span 0.28 eV, or 19% of r²SCAN+rVV10's value. RPBE, without dispersion, has the same sign as r²SCAN+rVV10.", "zero_point_term_to_add_eV": {"r²SCAN+rVV10": -0.05}}, {"quantity": "reaction energy once the surface has settled", "definition": "The same equation's energy, with the surface after in the lowest form that a separate search found for the ligand on that atom. It was relaxed by DFT, at a cutoff of 570 eV throughout, and no path to it was calculated. This record's doubts don't cover that form. In that form, 8 of the surface's own F have gone to new sites, and that state's energy includes this, on which the methods can differ much.", "eV": {"r²SCAN+rVV10": -1.41, "rev-vdW-DF2": -1.07, "RPBE": 0.07, "HSE06-D3(BJ)": -1.31, "ωB97M-V": -1.5}, "agreement": "The slab's 4 methods with dispersion agree on the sign, and span 0.43 eV, or 30% of r²SCAN+rVV10's value. RPBE, without dispersion, has the opposite sign to r²SCAN+rVV10."}], "rate_constants": {"about": "log₁₀ of rates in s⁻¹ over one saddle at one site, by harmonic transition-state theory. Each takes its method's energies, and r²SCAN+rVV10's quantum vibrations of the atoms that the zero-point terms cover, with those under 50 cm⁻¹ raised to that. The spread is that of the methods with dispersion. It isn't the whole error, since tunnelling, other paths, anharmonic motion and the other atoms' entropy are left out. None is given where a barrier is too low for the theory, or from a molecule that the method binds by under 3kT. They haven't been checked against measurements, and aren't rates of growth or etching.", "tables": [{"of": "From the adsorbed complex over the saddle. The molecule can desorb instead, so this doesn't rank gases by how readily they react. The products lie above this saddle, so the whole step can be far slower.", "rates": [{"celsius": 150, "log10_per_second": {"r²SCAN+rVV10": 7.2, "HSE06-D3(BJ)": 8.7, "rev-vdW-DF2": 8.1, "RPBE": null, "ωB97M-V": 7.4}, "spread_in_decades": 1.5}, {"celsius": 250, "log10_per_second": {"r²SCAN+rVV10": 8.2, "HSE06-D3(BJ)": 9.4, "rev-vdW-DF2": 8.9, "RPBE": null, "ωB97M-V": 8.4}, "spread_in_decades": 1.2}, {"celsius": 350, "log10_per_second": {"r²SCAN+rVV10": 8.9, "HSE06-D3(BJ)": 9.9, "rev-vdW-DF2": 9.5, "RPBE": null, "ωB97M-V": 9.1}, "spread_in_decades": 1.0}]}]}, "notes": ["In the potential, 4 of the 9 paths that were found reached the product with no saddle."], "states": {"about": "All of these are r²SCAN+rVV10's, unless a key names another method. An atom's number is its place in the cell, and a bonded neighbour is any atom within about 1.3 times the sum of the covalent radii, which at a saddle can be a mere contact. Energies count from the surface before the step, with any arriving gas far away. An imaginary wavenumber is from DFT's curvature along a direction that the optimiser's model gave, so its size is a lower limit. Stiff vibrations are the harmonic ones above 1300 cm⁻¹, of the atoms around the reacting bonds alone. A slab's gap and edges are those of the whole thin slab at its k-points, surface states and underside included, so they aren't the material's own. Where a molecule has no bound empty level, its LUMO is a state of its box. The dipole is the whole cell's, and is positive where its positive end is on top.", "in_order": [{"state": "the surface before the step", "is": "a minimum", "bonded_neighbours_Å": {"Ga127": "N107 1.98, N111 1.98, N100 1.99, F144 2.08, F147 2.12, F151 2.23", "F141": "Ga113 1.97, Ga117 2.13"}, "bader_charges_e": {"Ga127": 1.9, "F141": -0.76}, "gap_eV": {"r²SCAN+rVV10": 2.46, "HSE06-D3(BJ)": 3.31}, "band_edges_from_the_vacuum_eV": {"r²SCAN+rVV10": {"highest_filled": -8.17, "lowest_empty": -5.71}, "HSE06-D3(BJ)": {"highest_filled": -8.77, "lowest_empty": -5.46}}, "dipole_e_Å": -3.0}, {"state": "the arriving gas", "is": "a molecule of C₅H₂O₂F₆", "lengths_Å": {"H153–O166": 1.01}, "stiff_vibrations_per_cm": [1388, 1543, 1665, 2895], "bonded_neighbours_Å": {"H153": "O166 1.01", "O154": "C155 1.23", "O166": "H153 1.01, C161 1.31"}, "bader_charges_e": {"H153": 0.65, "O154": -1.15, "O166": -1.16}, "homo_lumo_gap_eV": {"r²SCAN+rVV10": 3.76, "HSE06-D3(BJ)": 4.67}}, {"state": "the adsorbed complex", "is": "a minimum off the path, the lowest that was found with the gas whole, which may lie at another site", "energy_eV": -2.09, "lengths_Å": {"H153–O166": 1.07, "O154–Ga127": 1.96, "O166–Ga116": 2.14}, "stiff_vibrations_per_cm": [1348, 1512, 1621, 2062], "bonded_neighbours_Å": {"Ga116": "N100 1.89, N102 1.90, N112 1.91, O166 2.14", "Ga127": "N111 1.91, N107 1.95, N100 1.95, O154 1.96", "H153": "O166 1.07", "O154": "C155 1.24, Ga127 1.96", "O166": "H153 1.07, C161 1.33, Ga116 2.14"}, "bader_charges_e": {"Ga116": 1.72, "Ga127": 1.8, "H153": 0.69, "O154": -1.25, "O166": -1.24, "sum over the atoms from the gas": 0.04}, "gap_eV": {"r²SCAN+rVV10": 2.52, "HSE06-D3(BJ)": 3.36}, "dipole_e_Å": -2.49, "other_bonds_since_the_reactants": "Ga114–F150, Ga116–O166 and Ga121–F149 formed, and Ga116–F146, Ga117–F141, Ga122–F150, Ga127–F144, Ga127–F147 and Ga127–F151 parted"}, {"state": "the path's start", "is": "a minimum", "energy_eV": -1.76, "lengths_Å": {"O154–Ga127": 2.03, "H153–F141": 1.35, "H153–O166": 1.07}, "other_bonds_since_the_reactants": "Ga117–O166 and Ga122–F152 formed, and Ga117–F141, Ga117–F148, Ga122–F150 and Ga127–F151 parted"}, {"state": "the saddle", "is": "a saddle", "energy_eV": -1.65, "lengths_Å": {"O154–Ga127": 1.99, "H153–F141": 0.98, "H153–O166": 1.71}, "angles_deg": {"O166–H153–F141": 140}, "imaginary_wavenumber_per_cm": 322, "stiff_vibrations_per_cm": [1396, 1592, 3044], "bonded_neighbours_Å": {"Ga127": "N100 1.94, N111 1.97, N107 2.01, O154 1.99, F144 2.19", "F141": "H153 0.98, Ga113 1.98", "H153": "F141 0.98", "O154": "C155 1.26, Ga127 1.99", "O166": "C161 1.29, Ga117 1.99"}, "bader_charges_e": {"Ga127": 1.87, "F141": -0.75, "H153": 0.76, "O154": -1.26, "O166": -1.25}, "gap_eV": {"r²SCAN+rVV10": 2.52, "HSE06-D3(BJ)": 3.36}, "dipole_e_Å": -2.74, "other_bonds_since_the_reactants": "Ga117–O166 and Ga122–F152 formed, and Ga117–F141, Ga117–F148, Ga122–F150 and Ga127–F151 parted"}, {"state": "the path's end", "is": "a minimum", "energy_eV": -2.72, "lengths_Å": {"O154–Ga127": 1.93, "H153–F141": 1.18, "H153–O166": 2.76}, "stiff_vibrations_per_cm": [1333, 1440, 1448, 1612], "bonded_neighbours_Å": {"Ga127": "N111 1.91, N100 1.92, N107 1.96, O154 1.93", "F141": "H153 1.18, Ga113 1.90", "H153": "F150 1.11, F141 1.18", "O154": "C155 1.26, Ga127 1.93", "O166": "C161 1.27, Ga117 1.94"}, "bader_charges_e": {"Ga127": 1.78, "F141": -0.75, "H153": 0.73, "O154": -1.25, "O166": -1.25}, "gap_eV": {"r²SCAN+rVV10": 2.53, "HSE06-D3(BJ)": 3.36}, "dipole_e_Å": -2.39, "other_bonds_since_the_reactants": "Ga115–F145, Ga116–F142, Ga117–O166, Ga118–F148, Ga119–F152, Ga120–F149, Ga121–F144, Ga124–F151 and 3 more formed, and Ga115–F151, Ga117–F141, Ga117–F148, Ga118–F142, Ga119–F145, Ga121–F145, Ga122–F150, Ga127–F144 and 3 more parted"}, {"state": "the surface after the step", "is": "a minimum", "lengths_Å": {"O154–Ga127": 1.96}, "stiff_vibrations_per_cm": [1440, 1607], "bonded_neighbours_Å": {"Ga127": "N111 1.91, N100 1.93, N107 1.96, O154 1.96", "O154": "C155 1.26, Ga127 1.96", "O166": "C161 1.27, Ga117 1.94"}, "bader_charges_e": {"Ga127": 1.78, "O154": -1.24, "O166": -1.25}, "gap_eV": {"r²SCAN+rVV10": 2.5, "HSE06-D3(BJ)": 3.34}, "band_edges_from_the_vacuum_eV": {"r²SCAN+rVV10": {"highest_filled": -7.34, "lowest_empty": -4.84}, "HSE06-D3(BJ)": {"highest_filled": -7.94, "lowest_empty": -4.61}}, "dipole_e_Å": -2.35, "other_bonds_since_the_reactants": "Ga113–F150, Ga115–F145, Ga116–F142, Ga117–O166, Ga118–F148, Ga119–F152, Ga120–F149, Ga121–F144 and 3 more formed, and Ga115–F151, Ga117–F148, Ga118–F142, Ga121–F145, Ga127–F144, Ga127–F147, Ga127–F151 and Ga128–F152 parted"}, {"state": "the leaving gas", "is": "a molecule of HF", "lengths_Å": {"H153–F141": 0.92}, "stiff_vibrations_per_cm": [4093], "bonded_neighbours_Å": {"F141": "H153 0.92", "H153": "F141 0.92"}, "bader_charges_e": {"F141": -0.72, "H153": 0.72}, "homo_lumo_gap_eV": {"r²SCAN+rVV10": 9.74, "HSE06-D3(BJ)": 10.74}}]}, "structures": {"about": "Positions in Å of the reacting groups and the atoms that hold them, with the vacuum along +z. The minima and saddles are r²SCAN+rVV10's. The slab is periodic in its plane, so two bonded atoms may be printed a cell apart.", "the path's start": "N100 4.74 10.01 14.63; N107 3.13 7.37 14.74; N111 1.57 10.08 14.78; Ga113 3.19 3.68 15.34; Ga117 1.58 6.41 15.30; Ga127 3.19 9.22 15.49; F141 3.08 3.91 17.15; F144 3.61 10.96 16.71; F147 4.85 7.97 16.68; F150 0.31 3.36 17.11; H153 2.16 4.87 17.41; O154 2.15 8.49 17.08; C155 1.78 8.57 18.27; C156 2.14 9.83 19.09; F157 1.69 10.93 18.49; F158 1.60 9.78 20.31; F159 3.46 9.89 19.21; C160 1.14 7.52 18.96; C161 1.19 6.23 18.55; C162 0.76 5.12 19.53; F163 0.84 5.58 20.79; F164 -0.47 4.72 19.32; F165 1.60 4.08 19.42; O166 1.69 5.82 17.39; H167 0.74 7.72 19.94", "the saddle": "N100 4.74 10.01 14.64; N107 3.12 7.37 14.75; N111 1.56 10.09 14.77; Ga113 3.19 3.68 15.25; Ga117 1.58 6.42 15.39; Ga127 3.18 9.23 15.49; F141 3.12 3.85 17.22; F144 3.60 11.00 16.70; F147 4.89 7.99 16.67; F150 0.56 3.22 17.05; H153 2.28 4.30 17.45; O154 2.15 8.53 17.04; C155 1.82 8.59 18.26; C156 2.22 9.83 19.09; F157 1.74 10.94 18.54; F158 1.76 9.75 20.34; F159 3.56 9.89 19.14; C160 1.16 7.55 18.92; C161 1.11 6.27 18.43; C162 0.67 5.16 19.42; F163 0.60 5.63 20.67; F164 -0.49 4.62 19.10; F165 1.62 4.20 19.40; O166 1.52 5.83 17.29; H167 0.83 7.72 19.93", "the path's end": "N100 4.84 10.09 14.87; N107 3.20 7.31 14.72; N111 1.64 10.02 14.64; Ga113 3.17 3.68 15.28; Ga117 1.58 6.47 15.33; Ga127 3.21 9.17 15.32; F141 2.86 3.67 17.16; F144 3.03 11.34 16.68; F147 4.60 6.51 17.14; F150 0.60 3.36 17.14; H153 1.69 3.53 17.26; O154 2.48 8.56 17.00; C155 2.85 8.22 18.16; C156 4.05 8.94 18.77; F157 3.64 10.05 19.39; F158 4.71 8.18 19.64; F159 4.91 9.32 17.79; C160 2.15 7.30 18.93; C161 1.21 6.44 18.38; C162 0.37 5.58 19.35; F163 0.15 6.23 20.50; F164 -0.80 5.28 18.80; F165 1.03 4.45 19.63; O166 0.98 6.19 17.16; H167 2.36 7.22 19.99"}, "notes_on_the_results": {"doubts": ["By the adsorbed complex, Ga114–F150 formed too. The equation doesn't show that, and the energies include it.", "By the path's end, F150–H153 formed too. The equation doesn't show that, and the energies include it.", "By the surface after the step, Ga119–F152 formed, and Ga128–F152 parted too. The equation doesn't show that, and the energies include it.", "At the path's start F152 has already moved 1.3 Å, and bonded to a new metal atom. That move's saddle wasn't sought, and may be the higher one.", "This path leaves the surface 0.17 eV above its lowest form, so its reaction energy, and any rise to its products, overstate what the exchange has to cost."]}, "run_times": ["search for a molecule's low forms with the learned potential OrbMol-v2, 2 runs (2 to 15 atoms): 16 to 82 s each on 8 vCPUs (AMD EPYC).", "search for the step's paths with the learned potential PET-MAD and D3(BJ), 2 runs (167 atoms): 7,893 to 10,926 s each on 16 vCPUs (AMD EPYC, Intel Xeon).", "r²SCAN+rVV10 relaxation, with the learned potential PET-MAD choosing the steps, 15 runs (152 to 167 atoms): 78 to 342 s each on 16 vCPUs (AMD EPYC, AMD EPYC 9755, Intel Xeon, Intel Xeon 6975P-C).", "r²SCAN+rVV10 single point, with a search for lower electronic states, 18 runs (152 to 167 atoms): 97 to 444 s each on 16 vCPUs (AMD EPYC, AMD EPYC 9755, Intel Xeon, Intel Xeon 6975P-C, Intel Xeon Platinum 8488C).", "r²SCAN+rVV10 relaxation of a molecule in the DFT code, with the learned potential PET-MAD choosing the steps, 4 runs (2 to 15 atoms): 13 to 44 s each on 8 vCPUs (AMD EPYC, AMD EPYC 9755).", "r²SCAN+rVV10 single point of a molecule in the DFT code, with a search for lower electronic states, 5 runs (2 to 15 atoms): 14 to 38 s each on 8 vCPUs (AMD EPYC, AMD EPYC 9755).", "r²SCAN+rVV10 search for saddles and their ends in the DFT code, with the learned potential PET-MAD choosing the steps, 2 runs (167 atoms): 3,965 to 14,154 s each on 16 vCPUs (AMD EPYC, Intel Xeon 6975P-C).", "search for the lowest product with the learned potential PET-MAD and D3(BJ) (167 atoms): 693 s on 16 vCPUs (AMD EPYC).", "rev-vdW-DF2 single point of a molecule in the DFT code, with a search for lower electronic states, 4 runs (2 to 15 atoms): 11 to 22 s each on 8 vCPUs (AMD EPYC, AMD EPYC 9755).", "RPBE single point of a molecule in the DFT code, with a search for lower electronic states, 4 runs (2 to 15 atoms): 8 to 12 s each on 8 vCPUs (AMD EPYC, AMD EPYC 9755).", "HSE06-D3(BJ) single point of a molecule in the DFT code, with a search for lower electronic states, 2 runs (15 atoms): 17 to 19 s each on one H200.", "ωB97M-V single point of a molecule in the DFT code, with a search for lower electronic states, 2 runs (15 atoms): 18 to 22 s each on one H200.", "HSE06-D3(BJ) single point of a molecule in the DFT code, with a search for lower electronic states, 3 runs (2 atoms): 12 to 19 s each on 8 vCPUs (AMD EPYC, AMD EPYC 9755).", "ωB97M-V single point of a molecule in the DFT code, with a search for lower electronic states, 3 runs (2 atoms): 36 to 66 s each on 8 vCPUs (AMD EPYC, AMD EPYC 9755).", "rev-vdW-DF2 single point, with a search for lower electronic states, 4 runs (152 to 167 atoms): 133 to 261 s each on 16 vCPUs (AMD EPYC 9755, Intel Xeon).", "RPBE single point, with a search for lower electronic states, 4 runs (152 to 167 atoms): 89 to 164 s each on 16 vCPUs (Intel Xeon, Intel Xeon 6975P-C).", "HSE06-D3(BJ) single point, with a search for lower electronic states (152 atoms): 371 s on 16 vCPUs (AMD EPYC).", "ωB97M-V single point, with a search for lower electronic states (152 atoms): 1,435 s on 16 vCPUs (Intel Xeon).", "HSE06-D3(BJ) single point, with a search for lower electronic states, 3 runs (165 to 167 atoms): 22 to 32 s each on one H100.", "ωB97M-V single point, with a search for lower electronic states, 3 runs (165 to 167 atoms): 43 to 61 s each on one H100.", "r²SCAN+rVV10 force constants by finite differences in the DFT code, 8 runs (152 to 167 atoms): 1,183 to 2,478 s each on 16 vCPUs (AMD EPYC 9755, Intel Xeon 6975P-C, Intel Xeon Platinum 8488C).", "r²SCAN+rVV10 force constants by finite differences in the DFT code, 4 runs (2 to 15 atoms): 35 to 146 s each on 8 vCPUs (AMD EPYC, AMD EPYC 9755).", "rev-vdW-DF2 single points on 4 structures in the DFT code, with a search for lower electronic states (167 atoms): 657 s on 16 vCPUs (Intel Xeon Platinum 8488C).", "RPBE single points on 4 structures in the DFT code, with a search for lower electronic states (167 atoms): 379 s on 16 vCPUs (Intel Xeon 6975P-C).", "HSE06-D3(BJ) single points on 4 structures in the DFT code, with a search for lower electronic states (167 atoms): 77 s on one H100.", "ωB97M-V single points on 4 structures in the DFT code, with a search for lower electronic states (167 atoms): 182 s on one H100.", "search for low forms with the learned potential PET-MAD and D3(BJ) (165 atoms): 3,848 s on 16 vCPUs (AMD EPYC).", "r²SCAN+rVV10 relaxation of a molecule in the DFT code, with the learned potential OrbMol-v2 choosing the steps, 2 runs (2 to 15 atoms): 12 to 27 s each on 16 vCPUs (AMD EPYC).", "r²SCAN+rVV10 single point of a molecule in the DFT code, with a search for lower electronic states (15 atoms): 29 s on 16 vCPUs (AMD EPYC).", "rev-vdW-DF2 single point of a molecule in the DFT code, with a search for lower electronic states (15 atoms): 20 s on 16 vCPUs (AMD EPYC).", "RPBE single point of a molecule in the DFT code, with a search for lower electronic states (15 atoms): 13 s on 16 vCPUs (AMD EPYC)."]}